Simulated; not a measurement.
{"formula": "BaNbS3", "space_group": "Pm-3m", "property": "band gap", "method": {"name": "HSE06, without phonons or spin–orbit coupling", "program": "dft", "known_error": "In our tests HSE06 closed several narrow gaps, of up to 0.3 eV, and an optical one of 0.75 eV. A zero can also be false where the real crystal has a lower symmetry."}, "notes": ["The calculation keeps the crystal's symmetry, so it could miss a gap that needs orbitals or charges to order, or atoms to pair."], "caution": "Some of these results are doubtful; see the notes after them.", "values": {"band_gap_eV": 0.0}, "structure": {"cell": {"a": 4.879}, "sites": [["Ba", "1a", 0, 0, 0], ["Nb", "1b", 0.5, 0.5, 0.5], ["S", "3c", 0, 0.5, 0.5]], "relaxed_in": "r²SCAN", "starting_structure": "a calculated one from the Open Quantum Materials Database"}, "ground_state": {"method": "r²SCAN", "program": "dft", "energy_above_hull_meV_per_atom": 59, "band_gap_eV": 0.0, "magnetic_order": "ferromagnetic", "kind_of_order_is_decided_in_this_method": false}, "notes_on_the_results": {"notes": ["HSE06 loses the moments that r²SCAN has, so its result is for a state without any.", "The remaining notes are on the crystal's structure and ground state.", "Another structure of this formula, one from the Materials Project in space group P6_3/mmc, lies 41 meV per atom below the crystal.", "DFT often gives a metal weak moments that the real one lacks, so this one's may not be real."]}, "run_times": {"this_property": ["HSE06 single point with band energies, 2 runs (5 atoms, 128 k-points, bands at 1 k-point, spin-polarised): 16 to 34 s each on 16 vCPUs (AMD EPYC).", "PBEsol+U single point, 2 runs (5 atoms, 3×3×3 k-mesh, spin-polarised): 2 to 3 s each on 4 vCPUs (Intel Xeon).", "PBEsol+U search for the lowest filling of the orbitals (5 atoms, 3×3×3 k-mesh, spin-polarised, light settings): 20 s on 4 vCPUs (Intel Xeon).", "PBEsol+U single point, 2 runs (5 atoms, 3×3×3 k-mesh, spin-polarised): 3 to 4 s each on 4 vCPUs.", "Together these used 15 vCPU-minutes."]}}